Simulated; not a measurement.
{"formula": "Ni6CuZn", "space_group": "P-6m2", "property": "plasma frequency and Fermi velocity", "method": {"name": "r²SCAN", "program": "The DFT code and BoltzTraP2 26.3.1", "known_error": "In our tests on 28 metals, its plasma frequencies missed the measured ones by 13% in the median and were mostly too high, most of all in the magnets Fe and FeSn, at 1.7 and 2.6 times the measured."}, "notes": ["BoltzTraP2 interpolated the bands from 480 irreducible k-points. The sums over the Fermi surface are at 300 K, without spin–orbit coupling. The plasma frequency is Drude's, unscreened. All electrons are taken to have one mean free path λ, which isn't calculated. Correlations that make electrons heavier are left out.", "These are the figures of the magnetic order that is given, and can change much with that order.", "The remaining notes are on the crystal's structure and ground state.", "r²SCAN can give a metal moments that are too large, or that the real one lacks, and can choose the wrong order."], "values": {"plasma_frequency_eV": 5.25, "rms_fermi_velocity_1e5_m_per_s": 4.1, "resistivity_times_mean_free_path_1e-16_ohm_m2": 8.86, "lowest_plasma_frequency_eV": 5.08, "highest_plasma_frequency_eV": 5.33, "resistivity_times_mean_free_path_along_best_axis_1e-16_ohm_m2": 8.74, "resistivity_times_mean_free_path_along_worst_axis_1e-16_ohm_m2": 9.12, "spin_polarisation_of_current_percent": 54}, "structure": {"cell": {"a": 4.968, "c": 4.069}, "sites": [["Ni", "3j", 0.5029, 0.4971, 0], ["Ni", "3k", 0.8325, 0.1675, 0.5], ["Cu", "1a", 0, 0, 0], ["Zn", "1d", "1/3", "2/3", 0.5]], "relaxed_in": "r²SCAN", "starting_structure": "a calculated one from the Alexandria database"}, "ground_state": {"method": "r²SCAN", "program": "dft", "energy_above_hull_meV_per_atom": 49, "magnetic_order": "ferromagnetic"}, "notes_on_the_results": {"notes": ["The plasma frequency is 5.33 eV in the ab plane and 5.08 along c, with a root mean square of 5.25.", "The resistivity times λ is 8.74 × 10⁻¹⁶ Ω m² in the ab plane and 9.12 along c, with a harmonic mean of 8.86.", "The mean plasma frequency is 4.60 eV for the majority spin and 2.52 eV for the minority spin, which add in squares. In these sums the two spins have 0.18 and 0.51 states per eV and atom, with root-mean-square velocities of 7.07 and 2.29 × 10⁵ m/s. With one relaxation time, the current's spin polarisation is 54%, in favour of the majority spin."]}, "run_times": {"this_property": ["r²SCAN single point with band energies, 5 runs (8 atoms, 1,200 k-points, spin-polarised): from 20 s (bands at 98 k-points) to 45 s (bands at 480 k-points) on 16 vCPUs (AMD EPYC), summing to 2.8 min.", "BoltzTraP2, band interpolation and Boltzmann transport, 3 runs (8 atoms, 16 bands): from 21 s (189 irreducible k-points) to 27 s (480 irreducible k-points) on 4 vCPUs, summing to 73 s.", "Together these used 50 vCPU-minutes."]}}